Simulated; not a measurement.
{"formula": "BaRh2Ge2", "space_group": "Fddd", "property": "electric field gradients and quadrupole couplings", "method": {"name": "r²SCAN", "program": "dft", "known_error": "In our tests on 74 crystals, 83 quadrupole couplings of various elements lay typically 10% from the measured ones, and within 25% four times in five, though small ones can be far off."}, "notes": ["The gradients are for atoms at rest. Vzz is the tensor's principal value of largest size. A coupling is the size of eQVzz/h, for the isotope's tabulated quadrupole moment Q (Stone, IAEA, INDC(NDS)-0833, 2021)."], "caution": "Some of these results are doubtful; see the notes after them.", "values": {"sites": {"Ba": {"Vzz_1e21_V_per_m2": 10.4, "asymmetry": 0.63, "Vzz_axis": "along c", "isotope": "137Ba", "quadrupole_coupling_size_MHz": 59.1, "highest_NQR_line_MHz": 31.5}, "Rh": {"Vzz_1e21_V_per_m2": -2.39, "asymmetry": 0.78}, "Ge": {"Vzz_1e21_V_per_m2": 12.7, "asymmetry": 0.47, "isotope": "73Ge", "quadrupole_coupling_size_MHz": 60.3, "highest_NQR_line_MHz": 9.87}}}, "structure": {"origin_choice": 2, "cell": {"a": 6.578, "b": 10.754, "c": 12.347}, "sites": [["Ba", "8a", 0.125, 0.125, 0.125], ["Rh", "16g", 0.125, 0.125, 0.5043], ["Ge", "16f", 0.125, 0.4459, 0.125]], "relaxed_in": "r²SCAN", "starting_structure": "a calculated one from the Alexandria database"}, "ground_state": {"method": "r²SCAN", "program": "dft", "energy_above_hull_meV_per_atom": 51, "magnetic_order": "none"}, "notes_on_the_results": {"notes": ["At Rh and Ge, a coarser mesh of k-points may change the gradient by up to a quarter, or by 0.04 × 10²¹ V/m² where it is small.", "The remaining notes are on the crystal's structure and ground state.", "The crystal lies 51 meV per atom above another structure of this formula, one from the Materials Project in space group I4/mmm."]}, "run_times": {"this_property": ["r²SCAN single point with electric field gradients, 2 runs (10 atoms): 16 s (864 k-points) and 36 s (1,920 k-points) on 16 vCPUs (Intel Xeon)."]}}